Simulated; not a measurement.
{"material": "amorphous Sb₅₀Se₂₅Te₂₅", "nominal_atomic_percent": {"Sb": 50.0, "Se": 25.0, "Te": 25.0}, "how_its_cells_were_made": "A learned potential (a NEP) cooled 6 melts of about 100 atoms (starting temperature 1200 K) at 0.7 to 2.1 K/ps, under 0.3 GPa, and another, PET-MAD, annealed them. VASP, in r²SCAN+rVV10 without spin, then relaxed each glass's atoms and volume at 0 K. The melts were cooled under a load, which was chosen to bring six trial glasses near their measured densities. So fast a quench leaves more disorder than a real glass has, and the composition may really crystallise or unmix.", "cell": "Number 6 of 6. One cell's values scatter about the glass's.", "atoms_in_the_cell": {"Sb": 50, "Se": 25, "Te": 25}, "structure": {"method": "A learned potential's quench, last relaxed in r²SCAN+rVV10 by our DFT code.", "cubic_cell_side_angstrom": 14.886, "positions_angstrom": {"Sb": [[6.79, 9.18, 11.69], [2.68, 3.03, 0.6], [0.34, 13.17, 9.41], [13.95, 0.14, 11.22], [5.6, 5.69, 3.12], [8.32, 8.67, 7.84], [1.79, 7.1, 10.6], [9.96, 12.99, 6.61], [7.43, 9.7, 1.12], [8.91, 3.12, 6.52], [7.99, 13.22, 12.36], [10.11, 4.16, 13.76], [6.7, 0.05, 4.77], [10.54, 8.14, 14.79], [8.68, 6.28, 9.6], [11.99, 3.52, 11.67], [8.07, 5.51, 1.52], [10.86, 12.52, 2.17], [8.57, 10.79, 5.18], [1.5, 1.23, 7.78], [14.73, 13.1, 13.22], [13.58, 13.61, 5.14], [6.94, 3.07, 13.25], [12.95, 6.28, 11.95], [5.28, 5.53, 13.2], [1.32, 7.1, 2.27], [5.34, 8.55, 8.02], [3.92, 11.92, 2.6], [1.21, 4.15, 4.94], [13.7, 0.39, 1.67], [2.68, 14.31, 3.69], [11.14, 10.22, 3.95], [3.82, 3.63, 10.47], [13.75, 2.99, 13.94], [6.92, 4.69, 7.93], [12.9, 2.21, 6.41], [2.78, 10.22, 4.66], [12.27, 4.97, 0.68], [3.98, 2.45, 6.85], [4.83, 14.24, 0.07], [9.22, 5.25, 4.6], [0.64, 7.17, 6.81], [9.94, 1.75, 0.53], [13.55, 7.72, 3.44], [11.17, 6.83, 6.03], [14.65, 7.17, 14.62], [6.22, 12.56, 8.95], [11.49, 13.67, 10.46], [3.58, 8.63, 0.19], [12.97, 10.37, 12.03]], "Se": [[12.3, 11.5, 6.01], [4.16, 5.21, 0.89], [7.01, 2.64, 4.7], [7.16, 6.95, 14.29], [13.12, 5.51, 4.86], [2.53, 6.63, 5.12], [5.85, 6.84, 10.83], [0.64, 4.53, 2.36], [12.78, 14.75, 7.55], [9.41, 8.29, 2.38], [5.78, 13.89, 11.19], [7.18, 3.06, 1.03], [14.45, 9.1, 5.46], [12.05, 0.15, 14.58], [4.31, 14.46, 5.76], [11.24, 12.23, 12.62], [4.96, 10.2, 10.08], [14.83, 1.57, 4.78], [9.21, 10.26, 14.13], [13.64, 12.7, 2.34], [3.48, 3.05, 4.39], [7.4, 14.21, 14.78], [14.25, 6.62, 9.76], [2.65, 1.32, 10.12], [4.67, 0.8, 2.21]], "Te": [[1.83, 10.7, 1.09], [1.22, 8.91, 12.78], [1.33, 12.48, 5.87], [14.61, 3.34, 8.32], [11.14, 5.25, 8.31], [10.53, 14.53, 4.16], [3.3, 5.02, 8.09], [4.35, 1.74, 13.33], [6.48, 2.71, 9.99], [7.73, 12.09, 2.79], [1.2, 0.01, 0.14], [5.24, 10.56, 13.74], [2.01, 12.35, 11.59], [8.74, 11.38, 9.48], [7.2, 6.99, 5.55], [13.27, 11.05, 9.31], [11.0, 8.28, 11.43], [1.25, 4.47, 13.37], [11.38, 3.09, 2.61], [7.65, 14.83, 7.44], [4.97, 8.45, 2.79], [5.16, 10.69, 6.15], [1.97, 9.05, 8.51], [9.55, 0.6, 11.64], [12.98, 9.49, 0.46]]}}, "density": {"method": "The volume that VASP's r²SCAN+rVV10 gave after the learned potential's quench.", "known_error": "It was about 4% under the measured density in 32 chalcogenide glasses and films.", "g_per_cm3": 5.66}, "thermal_conductivity": {"method": "Calculated by the harmonic theory of Allen and Feldman, in r²SCAN+rVV10 without spin, by our plane-wave PAW DFT code. That relaxed the cell's atoms again at its volume, to 0.003 eV/Å, and found its force constants by perturbation theory, at 300 eV and Γ. They were interpolated to 4×4×4 wavevectors, with the long-ranged forces of the Born charges. A mode's diffusivity sums its couplings to the others by the heat flux, and we gave that sum's delta function a Gaussian's standard deviation of 0.29 meV, which is four spacings of the lower half of the modes. The modes have Bose–Einstein statistics, and the structure is frozen at every temperature. Anharmonicity, the long free paths of sound waves, any electrons' heat and a film's interfaces are left out.", "known_error": "It usually reads low, and it failed its check on changes. For about 35 chalcogenide glasses and films at room temperature, it gave a median of about 0.75 of the measured value, and 0.6 to 1.15 for eight in ten. Most bulk selenides read about 0.7, as did Ge₂Sb₂Te₅, the best-measured film, while one laboratory's films and two Te-rich glasses mostly read high. It followed the changes among bulk Ge–Ga–Se glasses, but among like tellurides it did worse than assuming none. Other temperatures are unchecked, and many such glasses soften or crystallise below 600 K.", "at_300_k_w_per_m_k": 0.157, "along_x_y_and_z_at_300_k_w_per_m_k": [0.147, 0.147, 0.177], "by_temperature_w_per_m_k": {"100 K": 0.145, "150 K": 0.152, "200 K": 0.155, "250 K": 0.156, "300 K": 0.157, "400 K": 0.157, "500 K": 0.158, "600 K": 0.158}}, "dielectric_response": {"method": "Perturbation theory in r²SCAN+rVV10 by our DFT code, on one shifted k-point, with the ions' part from the harmonic modes at Γ. One soft mode can dominate that part in a cell.", "known_error": "These weren't checked against measurements, and defect levels in a quenched cell's gap can inflate them. In 99 chalcogenide cells the electronic constant was a median 6% above that of a method in VASP, and the static one 9%. In this cell, the program warned that the k-points may be too few for this response.", "electronic_dielectric_constant": 17.2, "static_dielectric_constant": 59.9, "mean_born_charges_e": {"Sb": 2.44, "Se": -2.67, "Te": -2.22}}, "notes_on_the_results": {"remarks": ["4 of the 6 melts showed Bragg peaks at first, and ended amorphous only when cooled again, faster."]}, "run_times": ["r²SCAN+rVV10 relaxation, perturbation theory with a field and Allen–Feldman sums in our DFT code (100 atoms): 2,821 s on 16 vCPUs (AMD EPYC)."]}